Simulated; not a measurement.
{"formula": "MgMn6Sn6", "space_group": "P6/mmm", "property": "electric field gradients and quadrupole couplings", "method": {"name": "r²SCAN", "program": "dft", "known_error": "In our tests on 74 crystals, none a known magnet or with a U, 83 quadrupole couplings lay typically 10% from the measured ones, but small ones can be far off, and in four salts with nearly degenerate d orbitals Fe's Mössbauer splittings were mostly 1.6 to 3 times too large."}, "notes": ["The gradients are for atoms at rest. Vzz is the tensor's principal value of largest size. A coupling is the size of eQVzz/h, for the isotope's tabulated quadrupole moment Q (Stone, IAEA, INDC(NDS)-0833, 2021). A site's number counts its element's sites in the structure's order.", "Spin–orbit coupling is left out, which can move the gradients at and beside Sn. In our tests it moved some heavy elements' by next to nothing, and Bi's in Bi₂Se₃ by over half.", "The remaining notes are on the crystal's structure and ground state.", "r²SCAN puts grey tin, the reference for Sn, about 0.1 eV per atom too far below white tin, the metal (against the real difference in Mehl et al., arXiv:2010.07168). So a metal's formation energy can be about 0.1 eV too high for each Sn atom, as our fit to measured intermetallics also finds, with a wide scatter. That changes its energy above the hull only where elemental Sn is a competing phase.", "r²SCAN can give a metal moments that are too large, or that the real one lacks, and can choose the wrong order.", "r²SCAN's large moments on Mn made several metals' volumes over 5% too large in our tests."], "caution": "Some of these results are doubtful; see the notes after them.", "structure": {"cell": {"a": 5.631, "c": 9.034}, "sites": [["Mg", "1a", 0, 0, 0], ["Mn", "6i", 0.5, 0, 0.2492], ["Sn", "2c", "1/3", "2/3", 0], ["Sn", "2d", "1/3", "2/3", 0.5], ["Sn", "2e", 0, 0, 0.329]], "relaxed_in": "r²SCAN", "starting_structure": "a calculated one from the Materials Project"}, "values": {"sites": {"Mg": {"Vzz_1e21_V_per_m2": -0.69, "asymmetry": 0.24, "isotope": "25Mg", "quadrupole_coupling_size_MHz": 3.34, "highest_NQR_line_MHz": 0.99}, "Mn": {"Vzz_1e21_V_per_m2": -4.7, "asymmetry": 0.66, "isotope": "55Mn", "quadrupole_coupling_size_MHz": 37.5, "highest_NQR_line_MHz": 10.5}, "Sn1": {"Vzz_1e21_V_per_m2": -20.5, "asymmetry": 0.1}, "Sn2": {"Vzz_1e21_V_per_m2": -19.8, "asymmetry": 0.35}, "Sn3": {"Vzz_1e21_V_per_m2": 4.95, "asymmetry": 0.81}}}, "ground_state": {"method": "r²SCAN", "program": "dft", "energy_above_hull_meV_per_atom": 25, "magnetic_order": "antiferromagnetic"}, "notes_on_the_results": {"notes": ["By Löwdin's projections, Mn's d orbitals hold 5.74 electrons, and dxy + dx²−y² − (dxz + dyz)/2 − dz² is −0.16, with z along the axis of Vzz. These counts move charge from anions to cations, so they compare only between sites with like neighbours, and to about 0.03 electron. A positive imbalance makes Vzz more positive, but uneven p orbitals, which aren't counted, often outweigh it.", "At Mg, Sn1, Sn2 and Sn3, a coarser mesh of k-points may change the gradient by up to a quarter, or by 0.04 × 10²¹ V/m² where it is small.", "The gradients are those of the magnetic state, whose order, uneven filling of the orbitals or slight distortion can give a site a gradient or an asymmetry that the structure's symmetry forbids. Where it makes a site's atoms differ, the largest is given. Vzz runs from −4.70 to +3.72 at Mn and from −20.5 to −19.3 at Sn1. An NQR line leaves out the hyperfine field of that order, which would split it.", "Where the asymmetry is near 1, Vzz's sign and axis say little.", "The remaining notes are on the crystal's structure and ground state.", "In its magnetic order, a distortion strains the crystal by up to 0.3% and shifts atoms by up to 0.07 Å, which is averaged out in the structure that is given."]}, "run_times": {"this_property": ["r²SCAN single point with electric field gradients, 2 runs (26 atoms, spin-polarised): 2.5 min (120 k-points) and 4.2 min (224 k-points) on 16 vCPUs (AMD EPYC).", "r²SCAN single point (26 atoms, 300 k-points, spin-polarised): 8.1 min on 16 vCPUs (AMD EPYC).", "Together these used 3.9 vCPU-hours."]}}